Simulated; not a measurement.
{"fragment": "CN", "formula": "CN", "covered_by": "CH3C*, 5 in the cell, or 5.0 a nm²", "face": "Rh(111)", "about": "Part of a network of reactions for the thermal atomic layer deposition of Rh on itself. The slab was cut from the crystal at rev-vdW-DF2's lattice (a = 3.811 Å), and is 6.6 Å thick, with its lowest 50% of atoms held. In rev-vdW-DF2's tests of this slab with Cl, CO and an adatom, a finer k-mesh than the energies' moved an energy of adsorption by up to 0.01 eV (0.6%), a wider cell (where the site was the same) by 0.04 eV (2.1%), and more held layers by 0.06 eV (3.0%), where the percentages are of those energies' mean size. The clean slab has no moment in rev-vdW-DF2, but r²SCAN+rVV10 has a magnetic state that is 3 meV an atom lower, which isn't used.", "method": "Plane-wave PAW DFT in our DFT code. rev-vdW-DF2 made the structures and vibrations, from starts that learned potentials proposed, and r²SCAN+rVV10, optB88-vdW and RPBE are single points on those structures. optB88-vdW is close kin to rev-vdW-DF2, so their agreement shows little. RPBE has no dispersion, so it binds large fragments too weakly, to the slab and to each other. A star marks what is adsorbed. Energies are electronic, with no zero-point energy unless they say so. PET-MAD ran with D3 dispersion. The slab is Rh64, with its lowest 32 atoms held, in a cell of 1.01 nm² by 22.5 Å, with a dipole correction. Its k-mesh is 2×2 shifted for structures and 3×3 shifted for energies, which are extrapolated from a Gaussian smearing of 0.2 eV. Each energy had a search for lower electronic states. rev-vdW-DF2's also tested for a magnet, and the other methods have spin only where it found one. In a bond or a structure the slab's atoms are marked (s) and the layer's (l), and z is from the slab's highest atom under the layer alone. Atoms count as bonded within 1.22 times the sum of their covalent radii plus 0.1 Å, and hollows of different stacking aren't told apart. Wavenumbers are with the slab held still, so by the reduced mass the stretch of a bond to one of its atoms is too low, by up to about half where that atom is much the lighter. The layer is held still too, so the stretch of a heavy atom's bond to one of its light atoms can be several times too low. The layer's copies are spectators, and whatever the equation names is added to them. Every structure has that same count, which stay whole on the slab but are arranged anew, and its energy is taken against the layer alone, as its own search arranged it, which needn't be the lowest way. What is added can squeeze the spectators into the rest of a small cell, which can cost more than on a wide face at this coverage. Only a metal atom that is added, bare or in a complex, may bond to spectators, and not if one of its ligands is their like. Any other bond to one counts as another species, and so as another step. Whether such a layer would form, or last at a process's temperature, isn't tested here.", "the_layer_alone_in_rev-vdW-DF2": {"copies_by_their_bonds": {"C to 3 Rh": 5}}, "known_errors": ["Against 9 binding energies of H, O and small molecules on Ru, Rh and Ir, derived from measurements, the mean absolute error was 0.33 eV (29% of the mean size) in rev-vdW-DF2, 0.49 (43%) in r²SCAN+rVV10, 0.33 (29%) in optB88-vdW and 0.29 (25%) in RPBE. In rev-vdW-DF2, all of them were too strong. RPBE's error is mostly that of NH₃ and two alkanes, which it binds too weakly or not at all. In rev-vdW-DF2, 7 differences between them of over 0.2 eV (0.61 on average) were 25% off, and 100% had the right sign. So rev-vdW-DF2 missed our pass mark (0.2 eV and 25%, with differences under 50% off and 85% right in sign). Trends between faces are barely tested. No measured case had a halogen, a precursor or a large ligand, or was on Mo or a compound.", "That check is of clean faces. Among spectators only two values were checked, water's binding among O on Ru and CO's barrier to burning among O on Rh (with 0.44 of a layer, against the measured 0.5), and the mean absolute error was 0.18 eV (20% of the mean size) in rev-vdW-DF2, 0.33 (37%) in r²SCAN+rVV10, 0.18 (21%) in optB88-vdW and 0.27 (30%) in RPBE. These are too few for a pass.", "A lower arrangement may exist. A fragment that is no step's reactant has seldom had such a start.", "Of 161 random states and tops on covered faces, a search twice as long from another seed found one lower by over 0.1 eV for 29 (18%), by 1.12 eV at most, and only a higher one for 25. It found one for 1 of the 2 that had none.", "In 14 random cases with no spin in the narrower cells, VASP's r²SCAN+rVV10 gave the saddles' heights over their two ends within 0.008 eV of this program's on average (1.0% of their mean size), and 0.04 eV at worst."], "search": "The learned potential PET-MAD relaxed 56 starts, and then 48 changes to the lowest. Some were set aside, as a spectator broke up (1 start). Another learned potential relaxed the lowest again. DFT relaxed 5 of the proposed structures.", "reaction": "CH4(g) + NH3(g) → CN* + 3.5 H2(g)", "its_energy_eV": {"covered": {"rev-vdW-DF2": 2.04, "r²SCAN+rVV10": 2.27, "optB88-vdW": 1.96, "RPBE": 2.7, "range": "0.74 eV, 33% of their mean size (0.31 eV without RPBE)", "signs": "agree"}, "clean": {"rev-vdW-DF2": 2.22, "r²SCAN+rVV10": 2.32, "optB88-vdW": 2.19, "RPBE": 2.83}}, "rise_from_the_clean_face_eV": {"rev-vdW-DF2": -0.17, "r²SCAN+rVV10": -0.05, "optB88-vdW": -0.22, "RPBE": -0.13, "range": "0.17 eV, 119% of their mean size (0.17 eV without RPBE)", "signs": "agree"}, "in_rev-vdW-DF2": {"bonded": "C to 3 Rh", "bonded_on_the_clean_face": "C to 3 Rh; N to 2 Rh", "bonds_to_the_slab_Å": {"C1–Rh(s)": [2.09, 2.18, 2.22]}, "own_bonds_Å": {"C1–N2": 1.2}, "bader_charge_e": -0.58, "bader_charges_e": {"C1": 0.55, "N2": -1.13}, "work_function_eV": {"the_layer_alone": 3.92, "with_it": 4.42}, "wavenumbers_cm-1": "95 142 176 207 319 1876", "to_the_nearest_spectators_Å": ["N2–H(l) 2.81", "N2–H(l) 2.88", "C1–C(l) 3.12"], "structure_Å": "C1 0.00 0.00 1.39; N2 -0.26 -0.19 2.55; Rh(s) -0.08 -1.60 -0.14; Rh(s) -1.34 0.78 -0.14; Rh(s) 1.31 0.76 -0.05; H(l) -3.01 -0.54 3.01; H(l) 1.56 -2.40 2.90; C(l) 2.69 1.56 1.15"}, "run_times": ["a search for a fragment's layers with the learned potential PET-MAD (124 atoms): 2,012 s on 16 vCPUs (AMD EPYC).", "anneals by molecular dynamics, and relaxations with a learned potential, and not DFT (89 atoms): 124 s on one shared H100.", "relaxations with a learned potential, and not DFT, 2 runs (89 to 91 atoms): 1 s each on one shared H100.", "rev-vdW-DF2 relaxation of a slab in our DFT code, 9 runs (89 to 91 atoms): 38 to 257 s each on 16 vCPUs (AMD EPYC, Intel Xeon).", "rev-vdW-DF2 single point on a slab in our DFT code, with a search for lower electronic states, 4 runs (89 to 91 atoms): 80 to 480 s each on 16 vCPUs (AMD EPYC, Intel Xeon).", "a search for a fragment's poses with the learned potential PET-MAD (66 atoms): 127 s on 16 vCPUs (AMD EPYC).", "a search for a fragment's poses among spectators with the learned potential PET-MAD (91 atoms): 303 s on 16 vCPUs (Intel Xeon).", "r²SCAN+rVV10 single point on a slab in our DFT code, with a search for lower electronic states, 2 runs (89 to 91 atoms): 156 to 199 s each on 16 vCPUs (AMD EPYC).", "optB88-vdW single point on a slab in our DFT code, with a search for lower electronic states, 2 runs (89 to 91 atoms): 45 to 86 s each on 16 vCPUs (AMD EPYC, Intel Xeon).", "RPBE single point on a slab in our DFT code, with a search for lower electronic states, 2 runs (89 to 91 atoms): 33 to 113 s each on 16 vCPUs (AMD EPYC, Intel Xeon).", "rev-vdW-DF2 force constants of an adsorbate by finite differences in our DFT code (91 atoms): 287 s on 16 vCPUs (Intel Xeon)."]}